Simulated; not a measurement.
{"formula": "GeRuSe", "space_group": "Pmn2_1", "property": "orbital make-up of the electronic states", "method": {"name": "r²SCAN, with Löwdin's projections of the states", "program": "our DFT code", "known_error": "In our tests on 61 crystals, our DFT code and VASP agreed within 0.05 eV on a centre and 1 point on a share nine times in ten, but another choice of orbitals often changes a share by 10 to 60% of itself, and typically moves a centre by 0.1 eV, or by 0.3 for an early metal's d and 0.7 for a metal's p."}, "notes": ["Our DFT code projects the states on free atoms' orbitals, made orthogonal by Löwdin's method, and our own script averages over energy, so counts and shares are approximate.", "A shell's centre is the mean energy of the middle 80% of its filled states, over all its element's atoms, and its marks are the means around their 10% and 90% points. Its count includes its share of the bonds, so a formally empty shell has one too.", "Energies are from the valence-band top, and states are counted down to −12 eV, or −17 for Ge 4s, Ge 4p and Se 4p. A shell may have gaps between its marks, so its centre is a mean and needn't be a level. Weight in a distant band can pull a mark far out, and the centre too.", "The shares of the highest filled and the lowest empty state are means over any states that are degenerate with them. Those within 0.3 eV can differ, since a flatter band nearby can outweigh that state.", "The rest of the states lies in shells that aren't named, such as most elements' outer s, or in no orbital, as between the atoms. Most metals' empty p shells aren't projected on, so their neighbours' counts and shares take in part of that weight.", "These states are calculated without spin–orbit coupling, which would split Se 4p."], "structure": {"cell": {"a": 3.025, "b": 5.504, "c": 6.245}, "sites": [["Ge", "2a", 0, 0.0681, 0], ["Ru", "2a", 0, 0.2595, 0.348], ["Se", "2a", 0, 0.4218, 0.728]], "relaxed_in": "r²SCAN", "starting_structure": "a calculated one from the Alexandria database"}, "values": {"filled_shells": {"Ge 4s": {"electrons_per_atom": 1.5, "centre_eV": -7.87, "lower_mark_eV": -9.7, "upper_mark_eV": -3.4}, "Ge 4p": {"electrons_per_atom": 2.5, "centre_eV": -2.78, "lower_mark_eV": -7.8, "upper_mark_eV": -0.5}, "Ru 4d": {"electrons_per_atom": 7.3, "centre_eV": -2.06, "lower_mark_eV": -5.0, "upper_mark_eV": -0.4}, "Se 4p": {"electrons_per_atom": 4.1, "centre_eV": -3.92, "lower_mark_eV": -6.6, "upper_mark_eV": -0.9}}, "shares_within_0.3_eV_of_the_valence_band_top_percent": {"Ru 4d": 58, "Se 4p": 20, "Ge 4p": 18, "Ge 4s": 1, "the rest": 3}, "shares_within_0.3_eV_of_the_conduction_band_bottom_percent": {"Ru 4d": 57, "Ge 4p": 21, "Se 4p": 18, "Ge 4s": 1, "the rest": 4}, "shares_of_the_highest_filled_state_percent": {"Ru 4d": 62, "Se 4p": 21, "Ge 4p": 15, "Ge 4s": 1, "the rest": 2}, "shares_of_the_lowest_empty_state_percent": {"Ru 4d": 57, "Ge 4p": 23, "Se 4p": 17, "the rest": 3}}, "ground_state": {"method": "r²SCAN", "program": "our DFT code", "energy_above_hull_meV_per_atom": 34, "magnetic_order": "none"}, "notes_on_the_results": {"notes": ["The remaining notes are on the crystal's structure and ground state.", "At its size, the gap in r²SCAN is typically 20 to 40% too narrow, by our tests, and can be under half the real one."]}, "run_times": {"this_property": ["Our DFT code, r²SCAN single point with density of states (6 atoms, 300 k-points, 1,620-point k-mesh for the density of states): 22 s on 16 vCPUs (AMD EPYC)."]}}